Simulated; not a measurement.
{"formula": "MgS", "space_group": "F-43m", "property": "refractive index and optical absorption", "method": {"name": "r²SCAN by independent particles, moved to HSE06's gap, without excitons, local fields, phonons or spin–orbit coupling", "program": "dft", "known_error": "In our tests on 54 crystals with direct gaps over 1.2 eV, it missed the refractive index measured below the gap by 3% on average, while Abbe numbers were about a quarter too high, and absorption near the edge was often only half the measured."}, "notes": ["The remaining notes are on the crystal's structure and ground state.", "The gap in r²SCAN is typically 20 to 30% too narrow, by our tests."], "values": {"refractive_index_at_long_wavelengths": 1.97, "electronic_permittivity": 3.87, "refractive_index_at_589_nm": 2.02, "abbe_number": 25, "onset_of_direct_absorption_at_1_per_μm_eV": 4.54, "onset_above_band_gap_eV": 0.01, "onset_of_direct_absorption_at_10_per_μm_eV": 5.48, "direct_absorption_at_589_nm_per_μm": 0, "efficiency_of_an_ideal_solar_cell_0.5_μm_thick_by_direct_absorption_percent": 0.0}, "measured": ["Measured on MgS (rock-salt, Fm-3m): electronic permittivity 5.11.", "Measured on MgS (halite type, Fm-3m): refractive index 2.272 (at 589 nm).", "Measured on MgS (Fm-3m): refractive index 2.268 (at 589 nm, 298 K).", "Measured on MgS (halite structure, Fm-3m): refractive index 2.27 (at 589 nm)."], "structure": {"cell": {"a": 5.663}, "sites": [["Mg", "4a", 0, 0, 0], ["S", "4c", 0.25, 0.25, 0.25]], "relaxed_in": "r²SCAN", "starting_structure": "a calculated one from the Open Quantum Materials Database"}, "ground_state": {"method": "r²SCAN", "program": "dft", "energy_above_hull_meV_per_atom": 31, "magnetic_order": "none"}, "notes_on_the_results": {"notes": ["Every transition is moved up by 0.39 eV, which makes the least direct gap 4.53 eV, as in HSE06. That is also its band gap.", "The transition across r²SCAN's least direct gap, at Γ, is allowed: its Kane energy 2|p|²/m is 12 eV, as a mean over polarisations. That is summed over the 3 transitions within about 0.03 eV of the lowest.", "Up to 12 eV, the mean ε₂, smoothed, has peaks of 9.3 at 7.0 eV and 9.0 at 8.5 eV.", "The onsets share the error of HSE06's gap. In our tests on crystals other than halides to which it gave 4 to 6 eV, HSE06 missed 14 measured band gaps by 0.4 eV on average, nearly always too narrow, and 28 edges of absorption by as much, either way.", "The remaining notes are on the crystal's structure and ground state.", "The crystal lies 31 meV per atom above another structure of this formula, a measured one (COD 9008672) in space group Fm-3m."]}, "run_times": {"this_property": ["HSE06 single point with band energies (2 atoms, 5×5×5 k-mesh, bands at 2 k-points): 4 s on 16 vCPUs (AMD EPYC).", "r²SCAN single point with independent-particle optics, 2 runs (2 atoms, 7×7×7 k-mesh): 3 s (1 k-point for the optics, 6 empty bands) and 5 s (10 empty bands) on 4 vCPUs.", "Together these used 96 vCPU-seconds."]}}